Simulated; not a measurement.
{"formula": "ZnBe3Se4", "space_group": "P-43m", "property": "point defect", "of": {"defect": "Zn on Se's site"}, "method": {"name": "r²SCAN supercell at one k-point, searched from several starting structures in PBEsol, corrected for its size, and set against HSE06's band edges", "program": "VASP 6.6.1, with our DFT code for the band edges and the permittivity, and pydefect 0.10.1 for the correction", "known_error": "This sort of defect wasn't checked systematically, but donors' levels deeper than 0.1 eV were 0.4 eV from measured ones on average, and anion vacancies' 0.6 eV; formation energies were 0.5 eV off for Schottky and Frenkel pairs, nearly all in halides, and a like calculation of neutral oxygen vacancies was 0.8 eV off."}, "notes": ["The remaining notes are on the crystal's structure and ground state.", "The gap in r²SCAN is typically 20 to 30% too narrow, by our tests."], "caution": "Some of these results are doubtful; see the notes after them.", "structure": {"cell": {"a": 5.293}, "sites": [["Zn", "1a", 0, 0, 0], ["Be", "3c", 0, 0.5, 0.5], ["Se", "4e", 0.2618, 0.2618, 0.2618]], "relaxed_in": "r²SCAN", "starting_structure": "a calculated one, made by putting other elements into a structure from the Materials Project or the Crystallography Open Database and relaxing it with the learned potential PET-OMat"}, "values": {"host_band_gap_eV": 3.56, "stable_charges": [2, 1, 0, -1, -2], "transition_levels": [{"charges": "+2/+1", "above_valence_band_eV": 1.36, "below_conduction_band_eV": 2.2}, {"charges": "+1/0", "above_valence_band_eV": 2.08, "below_conduction_band_eV": 1.48}, {"charges": "0/-1", "above_valence_band_eV": 2.36, "below_conduction_band_eV": 1.2}, {"charges": "-1/-2", "above_valence_band_eV": 3.47, "below_conduction_band_eV": 0.09}], "formation_energy_with_fermi_level_at_valence_band_top_eV": {"+2": 0.17, "+1": 1.53, "0": 3.61, "-1": 5.98, "-2": 9.45, "-3": 13.97}, "formation_energy_with_fermi_level_in_mid_gap_eV": 3.31, "growth_for_these_energies": {"favours_the_defect": "most", "chemical_potentials_from_elements_at_0_K_eV": {"Zn": 0.0, "Se": -1.7}, "in_equilibrium_with": ["the phases into which the crystal would decompose, in its place", "elemental Zn", "solid ZnSe from the Materials Project"]}, "opposite_growth": {"chemical_potentials_from_elements_at_0_K_eV": {"Zn": -1.7, "Se": 0.0}, "in_equilibrium_with": ["the phases into which the crystal would decompose, in its place", "elemental Se", "solid ZnSe from the Materials Project"], "adds_to_formation_energy_eV": 3.4}, "unpaired_electrons": {"+2": 0, "+1": 1, "0": 0, "-1": 1, "-2": 0}, "capture_of_a_carrier": {"charge_before": 0, "captures": "hole", "zero_phonon_line_eV": 2.08, "relaxation_energy_eV": 0.92, "mean_phonon_energy_meV": 31, "huang_rhys_factor": null, "classical_barrier_to_nonradiative_capture_eV": 0.36, "emission_peak_if_radiative_eV": 1.16, "emission_width_at_300_K_eV": 0.54}}, "ground_state": {"method": "r²SCAN", "program": "our DFT code", "energy_above_hull_meV_per_atom": 25, "magnetic_order": "none"}, "notes_on_the_results": {"notes": ["Charges from +2 to −4 were calculated, in a supercell of 64 atoms whose images lie 10.6 Å apart. There, at one mean-value k-point, away from Γ, VASP relaxed 23 defect structures with PBEsol, and then, with r²SCAN, the best at each charge that the defect held. A relaxation stops, often at its first step in the second functional, once it is predicted to gain under 4 meV more in the first or 8 meV in the second, and that gain is counted. One that runs out of steps may have up to 50 meV left. The size correction (after Kumagai and Oba) uses a static permittivity of 8.1.", "Aligned by the mean electrostatic potential, HSE06's valence-band top lies 0.34 eV below r²SCAN's, and its conduction-band bottom 0.06 eV above r²SCAN's, whose gap is 3.17 eV with the supercell's settings. Unless it is said below, a deep level stays put while those edges move, so its depth changes by that edge's shift.", "At a charge of −2, it has 3 Be at 2.15 to 2.47 Å and 1 Zn at 2.31 Å, where Se had 3 Be at 2.26 Å and 1 Zn at 2.40 Å, and lies 0.5 Å off the site, and one Zn atom has moved 1.2 Å off its site. At a charge of −1, with one unpaired electron and 74% of the atoms' spin on two Be and one Zn, it has 3 Be at 2.21 to 2.49 Å and 1 Zn at 2.37 Å, where Se had 3 Be at 2.26 Å and 1 Zn at 2.40 Å, and lies 0.4 Å off the site, and one Zn atom has moved 1.2 Å off its site. At a charge of 0, it has 3 Be at 2.21 to 2.62 Å and 1 Zn at 2.38 Å, where Se had 3 Be at 2.26 Å and 1 Zn at 2.40 Å, and lies 0.4 Å off the site, and one Zn atom has moved 1.1 Å off its site. At a charge of +1, with one unpaired electron and 61% of the atoms' spin on one Be and one Zn, it has 3 Be at 2.31 to 2.66 Å and 1 Zn at 2.56 Å, where Se had 3 Be at 2.26 Å and 1 Zn at 2.40 Å, and lies 0.3 Å off the site. At a charge of +2, it has 3 Be at 2.63 to 2.82 Å and 1 Zn at 2.67 Å, where Se had 3 Be at 2.26 Å and 1 Zn at 2.40 Å, and lies 0.3 Å off the site.", "These energies put the crystal 25 meV per atom above its competing phases of other formulas, which is within the functional's error, so it is taken as level with them, which narrows the chemical potentials' range or fixes them.", "At a charge of 0 the defect can capture a hole from the valence-band top, which frees 2.08 eV. The atoms then move, by 9.3 amu^½ Å in mass-weighted distance, and give 0.92 eV to phonons, so the emission peaks at 1.16 eV. Of that relaxation, 0.08 eV is the correction for the cell's size, mostly for the ions' polarisation beyond it. The motion and its forces are only those within the cell. By the forces that set off that motion, the phonons' mean energy is 31 meV, and so the Huang–Rhys factor is 30. That makes the band 0.40 eV wide at half its height in the cold, and 0.54 eV at 300 K. The two states' parabolas cross 0.36 eV up, which is the classical barrier to capture without light. Any error in HSE06's gap passes into these energies. Stiff modes rule the phonons' mean energy, and far softer ones the atoms' motion, so that Huang–Rhys factor can't be trusted. In our tests in GaN, this method's emission peaks were 0.15 to 0.9 eV too low.", "That near the conduction-band bottom, and at so high a charge, (−1/−2) may not lie in the gap at all, given the error of the correction for the cell's size.", "With the Fermi level at the valence-band top, the formation energy is 18.30 eV at a charge of −4. By these runs that charge is never stable, and in a larger cell the defect may not keep it.", "At a charge of −3, where it isn't stable, the last carriers may be the band's own, which only so small a cell holds near the defect. The size correction reaches 2.0 eV, so the energy at a charge of −3 is less sure. Only the nearest neighbours are listed, so longer bonds may be left out. HSE06 often makes so wide a gap too narrow, by a few tenths of an eV or, in the widest, by over 2 eV, so levels may lie further from one edge or both than is given, and one just inside the true gap may be missed. The edges' error also passes into the formation energies of charged states, and of those with a shallow or localised carrier."]}, "run_times": {"this_property": ["Our DFT code, r²SCAN single point (8 atoms, 54 k-points): 6 s on 4 vCPUs (AMD EPYC).", "Our DFT code, HSE06 single point (8 atoms, 32 k-points): 10 s on 16 vCPUs (AMD EPYC).", "Our DFT code, r²SCAN single point with band energies (8 atoms, 128 k-points, bands at 4 k-points): 9 s on 4 vCPUs (AMD EPYC).", "Our DFT code, r²SCAN DFPT Γ-point phonons, permittivity and Born charges with their ground state (8 atoms, 54 k-points, further k-points of its own for the field's response): 44 s on 4 vCPUs (AMD EPYC).", "pydefect, finite-size charge corrections, 27 runs: 3 to 6 s each on 4 vCPUs (AMD EPYC), summing to 84 s.", "Its runs, timed or not, include those on the perfect crystal, and any on an element, but not those behind its hull of competing phases."]}}